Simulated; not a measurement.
{"formula": "YFe3", "space_group": "R-3m", "property": "relaxed structure and ground state", "method": {"name": "r²SCAN0", "program": "dft", "in_general": "The crystal is relaxed with density functional theory in a plane-wave PAW code, using r²SCAN0, a hybrid of r²SCAN with a quarter of exact exchange, with spin. DFT starts from a learned potential's guess (PET-MAD or PET-OMat) where that lies near the starting structure, and from the starting structure too where the guess goes far. A few collinear magnetic orders are tried wherever a moment survives, and the relaxation keeps the starting symmetry unless such an order lowers it. All this is at 0 K, for perfectly ordered crystals, without zero-point energy, spin–orbit coupling, a Hubbard U or long-range dispersion forces. Here r²SCAN relaxes each crystal first and searches its magnetic orders. r²SCAN0 then relaxes it again on a coarser k-mesh, and its energy is corrected to the usual mesh by the change that r²SCAN shows between the two. In HSE06, where we tested it, that leaves an error of about 2 meV per atom in an insulator, and up to 20 in a metal. Where both functionals give a crystal no moments and a gap of over 0.15 eV, and r²SCAN shows that the coarser mesh displaces its structure, that is corrected in the same way.", "caveats": ["In a magnetic alloy or element, r²SCAN0 has several states of the d orbitals, and one of lower symmetry may lie below this one. In our tests in HSE06 one did in four of eight such metals, by 0.04 to 0.21 eV per atom."]}, "notes": ["r²SCAN0 began from r²SCAN's result, and ran on a coarser k-mesh. Its energy is corrected to the usual mesh by the change that r²SCAN shows between the two, which in a metal leaves it uncertain by 5 to 20 meV per atom."], "caution": "Some of these results are doubtful; see the notes after them.", "values": {"volume_Å3_per_atom": 17.1, "density_g_per_cm3": 6.22, "formation_energy_eV_per_atom": 0.026, "band_gap_eV": 0.0, "magnetic_order": "ferrimagnetic", "net_spin_moment_μB_per_formula_unit": 7.6, "largest_atomic_spin_moment_μB": 3.36}, "structure": {"cell": {"a": 5.323, "c": 25.089}, "sites": [["Y", "3a", 0, 0, 0], ["Y", "6c", 0, 0, 0.1444], ["Fe", "3b", 0, 0, 0.5], ["Fe", "6c", 0, 0, 0.3325], ["Fe", "18h", 0.1648, 0.8352, 0.4136]], "relaxed_in": "r²SCAN0", "starting_structure": "a calculated one from the Materials Project", "before_relaxation": {"space_group": "R-3m", "cell": {"a": 5.147, "c": 24.315}, "sites": [["Y", "3a", 0, 0, 0], ["Y", "6c", 0, 0, 0.142], ["Fe", "3b", 0, 0, 0.5], ["Fe", "6c", 0, 0, 0.3326], ["Fe", "18h", 0.166, 0.834, 0.4143]]}}, "notes_on_the_results": {"notes": ["Relaxed YFe₃: space group R-3m, 12 atoms in the primitive cell, 17.10 Å³ per atom, 6.22 g/cm³", "Neighbours: Y1 has 18 Fe (6 at 3.07 and 12 at 3.34 Å) and 2 Y at 3.62 Å. Y2 has 12 Fe (6 at 3.11, 3 at 3.12 and 3 at 3.14 Å) and 4 Y (3 at 3.27 and 1 at 3.62 Å). Fe1 has 6 Fe at 2.65 Å and 6 Y at 3.12 Å [icosahedron]. Fe2 has 9 Fe (3 at 2.53, 3 at 2.54 and 3 at 3.07 Å) and 3 Y at 3.07 Å. Fe3 has 7 Fe at 2.53 to 2.69 Å and 5 Y (2 at 3.11, 1 at 3.14 and 2 at 3.34 Å) [icosahedron].", "Formation energy: 0.026 eV per atom, from hcp Y (space group P6_3/mmc, antiferromagnetic in the lowest state that our search found in r²SCAN0, unlike the real metal) and ferromagnetic bcc Fe (space group Im-3m).", "Magnetism: ferrimagnetic, with a net moment of 7.60 μB per formula unit (μ₀M = 1.295 T). The moments within atomic spheres, whose radii are about 0.4 of each atom's shortest bond and so grow with it, are Y1 −0.55, Y2 −0.67, Fe1 3.02, Fe2 3.36, Fe3 3.29 μB. This order is the lowest that a search in r²SCAN found from 15 collinear starts. In r²SCAN itself, the best order whose large Fe spins aren't parallel lies 92 meV per Fe above the state whose large Fe spins are parallel.", "A second start, with a U on the open shells, didn't converge in at least one of the states that were compared. So a lower state may have been missed, which can lie 0.2 eV per atom below this one. In a magnetic alloy or element, r²SCAN0 has several states of the d orbitals, and one of lower symmetry may lie below this one. In our tests in HSE06 one did in four of eight such metals, by 0.04 to 0.21 eV per atom.", "r²SCAN had relaxed the crystal to 15.77 Å³ per atom.", "Band gap (r²SCAN0): none, so it is a metal."]}, "run_times": {"this_calculation": ["r²SCAN single point, 2 runs (12 atoms, spin-polarised): 22 s (196 k-points, light settings) and 24 s (64 k-points) on 4 vCPUs.", "r²SCAN relaxation, 4 runs (12 atoms, spin-polarised): from 15 s (196 k-points, 5 steps) to 19 s (500 k-points, 4 steps) on 16 vCPUs (AMD EPYC), summing to 69 s.", "r²SCAN relaxation (24 atoms, 98 k-points, spin-polarised, 6 steps): 4 s on one H100 GPU.", "r²SCAN single point, 16 runs: from 7 s (12 atoms, 64 k-points, spin-polarised) to 2.3 min (24 atoms, 100 k-points, spin-polarised, light settings) on 4 vCPUs, summing to 12 min.", "r²SCAN single point, 5 runs (spin-polarised): from 9 s (12 atoms, 500 k-points) to 15 s (12 atoms, 196 k-points, light settings) on 16 vCPUs, summing to 61 s.", "r²SCAN single point (24 atoms, 256 k-points, spin-polarised): 3 s on one H100 GPU.", "r²SCAN0 single point, 3 runs (12 atoms, 64 k-points, spin-polarised): 5.0 to 15 min each on 16 vCPUs, summing to 33 min.", "r²SCAN0 single point, with its SCF unconverged, 2 runs (12 atoms, 64 k-points, spin-polarised): 3.0 to 3.8 min each on 16 vCPUs (Intel Xeon).", "r²SCAN0 relaxation, 2 runs (12 atoms, 64 k-points, spin-polarised): 20 min (7 steps) and 28 min (9 steps) on 16 vCPUs (AMD EPYC).", "Together these used 25 vCPU-hours and 8 s of an H100."]}}